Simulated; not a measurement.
{"formula": "TeSe2", "space_group": "R-3m", "property": "Bader charges", "method": {"name": "r²SCAN+rVV10, with Bader's analysis of the density", "program": "our DFT code", "known_error": "In our tests on over 100 crystals, our DFT code's and VASP's mean charges of an element differed by 0.01 e in the median, and by about 0.3 e at most, in perchlorates, where our DFT code's match a calculation with all the electrons."}, "notes": ["A Bader charge is not an oxidation state: in a salt it's usually smaller, and in an alloy it also counts how the atoms share the space.", "Our own script averages the atoms' charges, and gives any maximum of the density on a bond between two like atoms of a non-metal or metalloid to those atoms.", "The values leave out spin–orbit coupling.", "The remaining notes are on the crystal's structure and ground state.", "The ground state's two gaps alone don't show whether spin–orbit coupling has inverted the bands.", "With spin–orbit coupling a gap in r²SCAN+rVV10 is usually too narrow, unless the bands are inverted, so it needn't be nearer the real one than the gap without."], "caution": "The crystal's structure or ground state is in some doubt; see the notes after the results.", "structure": {"cell": {"a": 3.937, "c": 18.792}, "sites": [["Te", "3a", 0, 0, 0], ["Se", "6c", 0, 0, 0.2448]], "relaxed_in": "r²SCAN+rVV10", "starting_structure": "a calculated one from the Open Quantum Materials Database"}, "values": {"mean_charges_e": {"Te": 0.89, "Se": -0.44}, "mean_basin_volumes_Å3": {"Te": 22.1, "Se": 31.0}}, "ground_state": {"method": "r²SCAN+rVV10", "program": "our DFT code", "energy_above_hull_meV_per_atom": 19, "magnetic_order": "none"}, "notes_on_the_results": {"notes": ["The remaining notes are on the crystal's structure and ground state.", "The crystal's relaxation began in space group C2/m with 3 atoms in the primitive cell, and ended within 0.03 Å of the higher symmetry of space group R-3m.", "The crystal lies 19 meV per atom above another structure of this formula, one from the Materials Project in space group C2, whose strongest bonds, judged by their lengths, form chains.", "In r²SCAN+rVV10, a gap as narrow as this crystal's is often half the real one, or less."]}, "run_times": {"this_property": ["Our DFT code, r²SCAN+rVV10 single point with Bader charges (3 atoms, 500 k-points): 8 s on 4 vCPUs (AMD EPYC)."]}}